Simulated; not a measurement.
{"formula": "ScAl", "space_group": "Pm-3m", "property": "relaxed structure and ground state", "method": {"name": "rev-vdW-DF2", "program": "VASP 6.6.1", "in_general": "The crystal is relaxed with density functional theory in VASP, a plane-wave PAW code, using rev-vdW-DF2, a nonlocal van der Waals functional, with spin. DFT starts from a learned potential's guess (PET-MAD or PET-OMat) where that lies near the starting structure, and from the starting structure too where the guess goes far. A few collinear magnetic orders are tried wherever a moment survives, and the relaxation keeps the starting symmetry unless such an order lowers it. All this is at 0 K, for perfectly ordered crystals, without zero-point energy, spin–orbit coupling or a Hubbard U. VASP gives the energies, forces and stresses, and our own optimiser moves the atoms and the cell, with the stress corrected for the finite cutoff."}, "structure": {"cell": {"a": 3.361}, "sites": [["Sc", "1a", 0, 0, 0], ["Al", "1b", 0.5, 0.5, 0.5]], "relaxed_in": "rev-vdW-DF2", "starting_structure": "a calculated one from the Materials Project", "before_relaxation": {"space_group": "Pm-3m", "cell": {"a": 3.37}, "sites": [["Sc", "1a", 0, 0, 0], ["Al", "1b", 0.5, 0.5, 0.5]]}}, "values": {"volume_Å3_per_atom": 18.98, "density_g_per_cm3": 3.15, "formation_energy_eV_per_atom": -0.472, "band_gap_eV": 0.0, "magnetic_order": "none"}, "notes_on_the_results": {"notes": ["Relaxed ScAl: space group Pm-3m, 2 atoms in the primitive cell, 18.98 Å³ per atom, 3.15 g/cm³", "Neighbours: Sc has 8 Al at 2.91 Å and 6 Sc at 3.36 Å. Al has 8 Sc at 2.91 Å [cube]. The shortest Al–Al distance is 3.36 Å.", "Formation energy: −0.472 eV per atom, from hcp Sc (space group P6_3/mmc) and fcc Al (space group Fm-3m).", "Magnetism: no moments. No lower state came from starting with parallel spins.", "Band gap (rev-vdW-DF2): none, so it is a metal. The density of states at the Fermi level, averaged over about 0.1 eV, is 0.39 per eV per atom."]}, "run_times": {"this_calculation": ["VASP, rev-vdW-DF2 single point, 3 runs (2 atoms, light settings): from 11 s (11×11×11 k-mesh) to 16 s (11×11×11 k-mesh, spin-polarised) on 16 vCPUs, summing to 42 s.", "The learned potential PET-OMat, finite-difference Hessian to precondition DFT's relaxation, 2 runs (2 atoms): 9 to 11 s each on 4 vCPUs (AMD EPYC).", "VASP, rev-vdW-DF2 relaxation, 2 runs (2 atoms, 3 steps): 33 s (1,372 k-points) and 41 s (2,916 k-points) on 16 vCPUs.", "VASP, rev-vdW-DF2 single point with band energies (2 atoms, 1,024 k-points, bands at 118 k-points): 20 s on 16 vCPUs (AMD EPYC).", "Together these used 38 vCPU-minutes."]}}